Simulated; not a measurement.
{"formula": "MoN2", "space_group": "P6_3/mmc", "property": "relaxed structure and formation energy", "method": {"name": "r²SCAN", "program": "dft", "known_error": "On compounds other than oxides and halides in our tests, it missed measured formation enthalpies by 0.06 eV per atom and volumes by 1.6% on average. Its competing phases and elements may have used any of our builds. Put on one zero, their energies agreed within 0.13 meV per atom in nine of ten, but about one magnetic run in fifty ended in another state."}, "notes": ["A learned potential took the relaxation's first steps, and DFT finished it. No distortion of lower symmetry was looked for, except any that an order of spins or orbitals brings, so the crystal may be unstable against one.", "The hull is built from a list of measured and predicted phases of these elements, in the same method. Most of those were relaxed by a learned potential and then loosely by DFT, which in a few left the potential's cell as it was.", "In our tests the cohesive energies of 22 transition metals missed by 0.4 eV per atom on average, and a compound carries its elements' errors in proportion.", "The formation energy is relative to bcc Mo and N₂ molecules.", "The gap in r²SCAN is typically 20 to 30% too narrow, by our tests."], "values": {"formation_energy_eV_per_atom": -0.409, "energy_above_hull_meV_per_atom": 32, "cohesive_energy_eV_per_atom": 5.48, "band_gap_eV": 1.24, "gap_is_direct": false, "least_direct_gap_eV": 1.3, "density_g_per_cm3": 7.27, "volume_Å3_per_atom": 9.44, "magnetic_order": "none", "dimensions_of_bonding": 3, "is_polar": false, "nearest_neighbours_Å": {"N–N": 1.38, "Mo–N": 2.09}, "neighbours": {"Mo": "6 N at 2.09 Å and 6 Mo at 2.91 Å [MoN₆ trigonal prism]", "N": "1 N at 1.38 Å and 3 Mo at 2.09 Å"}, "lowest_mixture_of_other_formulas": [{"formula": "Mo5N6", "space_group": "P6_3/mcm", "share_of_atoms": 0.733, "formation_energy_eV_per_atom": -0.595, "structure_is_by_analogy": true}, {"formula": "N2", "space_group": "Pa-3", "share_of_atoms": 0.267, "formation_energy_eV_per_atom": -0.016, "structure_is_from": "the Materials Project"}], "energy_above_that_mixture_meV_per_atom": 32}, "structure": {"cell": {"a": 2.912, "c": 7.715}, "sites": [["Mo", "2c", "1/3", "2/3", 0.25], ["N", "4e", 0, 0, 0.0893]], "relaxed_in": "r²SCAN", "before_relaxation": {"source": "a calculated one from the Open Quantum Materials Database", "space_group": "P6_3/mmc", "cell": {"a": 2.917, "c": 7.744}, "sites": [["Mo", "2c", "1/3", "2/3", 0.25], ["N", "4e", 0, 0, 0.0888]]}}, "notes_on_the_results": {"notes": ["Through its 6 N, Mo shares edges with 6 Mo.", "Another structure of this formula, one built by analogy in space group P-6m2, lies 10 meV per atom above the crystal.", "The relaxed crystal is itself among the listed phases, one built by analogy.", "No moments survive from a start with parallel spins.", "The band gap is indirect, from H to Γ. The least direct gap lies at H."]}, "run_times": {"relaxation_and_ground_state": ["The learned potential PET-MAD, first guess at the structure, which DFT may not use (6 atoms): 19 s on 4 vCPUs (AMD EPYC).", "r²SCAN single point, 2 runs (6 atoms): 4 s (192 k-points, spin-polarised) and 6 s (845 k-points) on 4 vCPUs (AMD EPYC).", "r²SCAN relaxation (6 atoms, 192 k-points, 6 steps): 6 s on 4 vCPUs (AMD EPYC).", "r²SCAN single point with band energies, 2 runs (6 atoms, 192 k-points): 4 s (bands at 22 k-points) and 6 s (bands at 105 k-points) on 4 vCPUs (AMD EPYC).", "Together these used 3.0 vCPU-minutes."]}}